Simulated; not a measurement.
{"formula": "Bi(BF4)3", "space_group": "P6_3/m", "property": "band gap under pressure", "method": {"name": "r²SCAN, from cells of slightly less and more volume with the shape and atoms relaxed, at 0 K", "program": "dft", "known_error": "In our tests of r²SCAN on nine mostly stiff crystals without moments, the gap's dE/d ln V was on average 1.0 eV from the measured one and its dE/dP 7 meV per GPa, though a soft crystal's error per GPa can be many times that."}, "notes": ["The slopes leave out spin–orbit coupling, which can change them.", "The remaining notes are on the crystal's structure and ground state.", "Without spin–orbit coupling, the gap in r²SCAN of a compound of Pb, Bi or Po can be far wider than the real one, as it is in PbTe and Bi₂Te₃.", "With spin–orbit coupling a gap in r²SCAN is usually too narrow, so it needn't be nearer the real one than the gap without."], "values": {"gap_slope_with_pressure_meV_per_GPa": 152, "gap_slope_with_log_volume_eV": -3.64, "least_direct_gap_slope_with_log_volume_eV": -4.09, "hydrostatic_bulk_modulus_GPa": 24.0}, "structure": {"cell": {"a": 8.947, "c": 5.754}, "sites": [["Bi", "2c", "1/3", "2/3", 0.25], ["B", "6h", 0.3836, 0.0923, 0.25], ["F", "6h", 0.0245, 0.4738, 0.25], ["F", "6h", 0.2123, 0.0115, 0.25], ["F", "12i", 0.2018, 0.7456, 0.5515]], "relaxed_in": "r²SCAN", "starting_structure": "a guess, made by putting other elements into another crystal's structure, and relaxing or resizing it with learned potentials"}, "ground_state": {"method": "r²SCAN", "program": "dft", "energy_above_hull_meV_per_atom": 0, "band_gap_eV": 6.76, "band_gap_with_spin_orbit_eV": 5.14, "magnetic_order": "none"}, "notes_on_the_results": {"notes": ["With 2% less and more volume (steps of 0.02 in ln V), and the shape and atoms relaxed, the pressure changes by +0.51 and −0.45 GPa, which is a bulk modulus of 24.0 GPa. Each 1% of volume changes a by 0.51% and c by −0.02%.", "The r²SCAN gap changes by +71 meV when squeezed and by −75 meV when stretched, so dE/d ln V is −3.64 eV and dE/dP is 151.7 meV per GPa.", "The least direct gap changes by +81 meV when squeezed and by −83 meV when stretched, so its dE/d ln V is −4.09 eV and its dE/dP is 170.1 meV per GPa."]}, "run_times": {"this_property": ["r²SCAN relaxation in a fixed cell, 5 runs (32 atoms, 175 k-points): from 10 s (1 step) to 31 s (6 steps) on 16 vCPUs (AMD EPYC), summing to 1.7 min.", "r²SCAN single point with band energies, 3 runs (32 atoms, 36 k-points, bands at 36 k-points): 12 to 13 s each on 16 vCPUs (AMD EPYC), summing to 37 s.", "Together these used 37 vCPU-minutes."]}}